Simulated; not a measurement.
{"formula": "LuOsH5", "space_group": "Cmcm", "property": "spin–orbit splittings at the band edges", "method": {"name": "r²SCAN with spin–orbit coupling", "program": "dft", "known_error": "In our tests on 11 semiconductors with no atom heavier than tellurium, r²SCAN's split-off energies were typically 5% under the measured ones (in Carrier and Wei, arXiv:cond-mat/0403409), while its gaps are usually too narrow, and its spin splittings have had only one test against measurement (Sakano et al., arXiv:1205.3005)."}, "notes": ["The bands, and so the gap, were made self-consistent with spin–orbit coupling, with no atom moved.", "The crystal has an inversion, which with time reversal keeps every level twofold, so no band's spins are split.", "Coordinates of k are in the reciprocal axes of the conventional cell.", "The remaining notes are on the crystal's structure and ground state.", "The gap in r²SCAN is typically 20 to 30% too narrow, by our tests.", "With spin–orbit coupling a gap in r²SCAN is usually too narrow, so it needn't be nearer the real one than the gap without."], "structure": {"cell": {"a": 4.672, "b": 8.231, "c": 6.041}, "sites": [["Lu", "4c", 0, 0.3267, 0.25], ["Os", "4a", 0, 0, 0], ["H", "4c", 0, 0.8849, 0.25], ["H", "16h", 0.2322, 0.3718, 0.5644]], "relaxed_in": "r²SCAN", "starting_structure": "a guess, made by putting other elements into another crystal's structure, and relaxing or resizing it with learned potentials"}, "values": {"r²SCAN_gap_without_the_coupling_eV": 1.78, "r²SCAN_gap_with_the_coupling_eV": 1.66, "valence_top_at": "near k = (0.63, 0, 0)", "conduction_bottom_at": "near k = (0.2, 0.01, 0.3)", "valence_spin_splitting_meV": 0, "valence_spin_splitting_coefficient_α_eV_Å": 0, "conduction_spin_splitting_meV": 0, "conduction_spin_splitting_coefficient_α_eV_Å": 0}, "ground_state": {"method": "r²SCAN", "program": "dft", "energy_above_hull_meV_per_atom": 0, "magnetic_order": "none"}, "notes_on_the_results": {"notes": ["Without the coupling, neither edge is a threefold level that lies clear of the other bands, so no split-off energy is given."]}, "run_times": {"this_property": ["r²SCAN+SOC single point with band energies (14 atoms, 90 k-points, with a search for the band edges over many further k-points): 16 s on 16 vCPUs (Intel Xeon)."]}}